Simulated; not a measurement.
{"property": "core-level binding energies and their shifts (XPS)", "surface": "TiN(111), with a full layer of NH in the places of the next N", "species": "AlCl3 (aluminium trichloride), adsorbed whole. Its Al is bonded to 1 N of the surface. It accepts 6 hydrogen bonds. Within the slab 1 N–H bond opened and 1 N–H bond formed.", "structure_from": "r²SCAN+rVV10 in our DFT code relaxed it, after a search with a learned potential. It's the lowest structure found in which the adsorbate stays whole, and its reactions, which may lead lower, weren't searched for. In that functional it lies at -2.37 eV from the clean slab and the free adsorbate.", "series": ["Core levels after adsorption of the methylaluminium chlorides on TiN(111), with a full layer of NH in the places of the next N, changing the number of Cl", "Core levels after adsorption of compounds of Al on TiN(111), with a full layer of NH in the places of the next N, changing the ligands", "Core levels after adsorption of the compounds MCl3 on TiN(111), with a full layer of NH in the places of the next N, changing the central atom M", "Core levels after adsorption of AlCl3 on NHx-ended nitrides, changing the nitride", "Core levels after adsorption of AlCl3 on TiN(111), changing how the surface is ended"], "slab": "The slab was cut from the bulk crystal, with 7 atomic layers, of which 4 are Ti. The lowest 3 are held at the bulk's places. A held layer of O covers its back. Here its cell has 48 Ti, 48 N, 12 H, 12 O, Al and 3 Cl in all, on 0.93 nm², which makes 1.08 of the added species per nm². The full, ordered layer is an idealised ending.", "definition": "A binding energy is the energy that takes one electron out of that atom's core shell, with the other electrons relaxed and the nuclei held, as in the main line of an X-ray photoelectron spectrum (XPS). It counts from the Fermi level. For a shift from a gas, the clean face's work function is added. A shift is this line less the other, so that a positive one is a higher binding energy. Its initial-state part is the change in the depth of the shell's Kohn–Sham level without a hole, and its final-state part is the rest, which is negative where the hole is better screened. Satellites, multiplets and vibrations are left out.", "method": "Plane-wave PAW DFT in VASP 6.6.1, in r²SCAN, RPBE and PBEsol, all on that one structure, with a cutoff of 450 eV, real-space projectors, Gaussian smearing of 0.15 eV, a shifted 3×3 mesh, and the Coulomb kernel cut off across the vacuum. The PAW files are Ti_sv, N_GW, H, O, Al_GW and Cl_GW. Each energy is the difference of two self-consistent total energies, with and without the hole (ΔSCF). The hole is spherical and has no spin, and the rest of the core is frozen. The runs have no spin. The electron goes to the Fermi level. Our own classical correction, for a charge and its mirror image with the calculated dipole, takes out the repulsion of the hole's periodic images. Charges are Bader's, from critic2, and count the hole's own. They're only a rough guide to a shift, since a hole makes its atom's basin swell, and the border between two atoms of one element moves easily. So a species' gain of Bader electrons overstates what the hole draws from the slab, most of all where its atom is bonded to the surface. A bond here is a distance within about 0.4 Å of the sum of two covalent radii.", "scale": "The calculation gives only differences, so each functional is made to match one measured line of each element, which no shift depends on: Al 2p3/2 at 72.7 eV from the Fermi level in aluminium (as given by Preobrajenski et al., 2021); Cl 2p3/2 at 207.39 eV in HCl gas (as given by Beach, 1985); N 1s at 405.52 eV in NH3 gas (as given by Jana and Herbert, 2023); Ti 2p3/2 at 453.8 eV from the Fermi level in titanium (as given by the X-Ray Data Booklet).", "known_errors": "Our lab check was on faces of metals, clean and with atoms or small molecules. r²SCAN missed 19 measured shifts of the substrate's own top atoms by 0.07 eV on average, or 20% of their mean size (RPBE by 0.06 eV and PBEsol by 0.06 eV), and by 0.1 at most, and had the right sign in 15 of the 15 of 0.2 eV or more. It missed 34 binding energies by 0.20 eV on average, or 0.05% (RPBE by 0.26 eV and PBEsol by 0.27 eV), and by 0.7 at most. In a change of those from one species or surface to another it missed by 0.29 eV, or 23% of the changes' mean size. That met our own marks. It had no case like this one, with such a species on this sort of substrate, so these values' errors may be larger. The scale of Al and Ti is set in a metallic crystal, and carries over to other materials less well. On such scales r²SCAN's binding energies of gases were off from measurements by -0.1 to +0.1 eV for Sn, -1.2 to -0.3 eV for Ti, -1.1 to -0.3 eV for Cr, +0.3 to +0.4 eV for Fe and +0.2 to +0.9 eV for Co (at most 0.3%), and no other element was tested. A distance between such a line and another element's has that error too, and shifts between like compounds should be surer. On the molecules by which we chose the PAW files, r²SCAN's shifts differed on average from those of all-electron PySCF, whose whole core relaxes, by 0.15 eV for Al (6%; 6 molecules; 0.09 eV in the final-state part alone), 0.09 eV for Cl (3%; 7 molecules; 0.03 eV in the final-state part alone), 0.04 eV for N (1%; 8 molecules; 0.02 eV in the final-state part alone) and 0.09 eV for Ti (3%; 3 molecules; 0.10 eV in the final-state part alone). In tests on Al, Cu or Ru, a line moved by 0.02 eV on average and 0.07 at most with the holes twice as far apart, at the same coverage (6 holes, in PBEsol); by 0.01 eV on average and 0.02 at most with a finer k-mesh (6 holes, in PBEsol); by 0.04 eV on average and 0.14 at most with a cutoff of 600 eV and exact projectors (6 holes, in r²SCAN). At the top of a tall species the holes' distance moved one by 0.11 eV. No thicker slab of a metal was tested. No shift of a surface species from a free molecule was checked against measurements, and such a one also has the error of the face's vacuum level. The lines are for this coverage, and include the field of the species in the other cells. In three PBEsol tests outside metals, a quarter of the coverage moved a line by 0.14 to 0.37 eV, or 14 to 27% of the species' change to the vacuum level. A line also depends on its structure: bonds 0.02 Å shorter moved one molecule's Hf 4f by 0.22 eV.", "substrate": {"about": "Its own lines are of a hole in a supercell of 128 atoms of the bulk crystal, at the slab's calculated lattice. The scales' crystals have lattices of their own, so even a pure metal's line can differ a little from the one that sets its scale.", "binding_energy_eV": {"Ti 2p3/2": {"r²SCAN": 454.73, "RPBE": 454.75, "PBEsol": 454.76}, "N 1s": {"r²SCAN": 397.22, "RPBE": 397.22, "PBEsol": 397.43}}, "clean_face's_work_function_eV": {"r²SCAN": 2.43, "RPBE": 2.39, "PBEsol": 2.54}, "work_function_with_the_species_in_r²SCAN_eV": 4.92}, "lines": [{"line": "Al 2p3/2", "atom": "Al1", "which_is": "Al in AlCl3, bonded to 3 Cl, and to N of the surface", "atoms_like_it_with_itself": 1, "bond_lengths_ang": {"Cl": [2.17, 2.17, 2.18], "surface N": [1.86]}, "height_over_the_clean_face's_outermost_heavy_atom_ang": 1.9, "binding_energy_eV": {"r²SCAN": 74.58, "RPBE": 74.4, "PBEsol": 74.3}, "shifts": [{"from": "free AlCl3's Al bonded to 3 Cl", "eV": {"r²SCAN": -5.62, "RPBE": -5.6, "PBEsol": -5.56}, "initial-state_part_in_r²SCAN_eV": -3.48, "final-state_part_in_r²SCAN_eV": -2.14}], "in_r²SCAN": {"bader_charge_without_and_with_the_hole_e": [2.39, 2.53], "species'_gain_of_bader_electrons_with_the_hole": 0.49, "correction_for_the_hole's_images_already_included_eV": -0.1}}, {"line": "Cl 2p3/2", "atom": "Cl2", "which_is": "Cl in AlCl3, bonded to Al", "atoms_like_it_with_itself": 3, "bond_lengths_ang": {"Al": [2.17]}, "hydrogen_bonds": ["accepted from N, 2.32 Å from the H", "accepted from N, 2.41 Å from the H"], "height_over_the_clean_face's_outermost_heavy_atom_ang": 2.8, "binding_energy_eV": {"r²SCAN": 199.19, "RPBE": 199.13, "PBEsol": 199.16}, "shifts": [{"from": "free AlCl3's Cl bonded to Al", "eV": {"r²SCAN": -4.81, "RPBE": -4.82, "PBEsol": -4.74}, "initial-state_part_in_r²SCAN_eV": -2.98, "final-state_part_in_r²SCAN_eV": -1.83}], "in_r²SCAN": {"bader_charge_without_and_with_the_hole_e": [-0.8, -0.02], "species'_gain_of_bader_electrons_with_the_hole": 0.26, "range_of_the_like_atoms'_initial-state_shifts_from_this_one_eV": [0.0, 0.06], "correction_for_the_hole's_images_already_included_eV": -0.21}}, {"line": "N 1s", "atom": "N3", "which_is": "surface N bonded to 3 Ti, and to Al of the species", "atoms_like_it_with_itself": 1, "bond_lengths_ang": {"Ti": [2.03, 2.03, 2.04], "species Al": [1.86]}, "height_over_the_clean_face's_outermost_heavy_atom_ang": 0.1, "binding_energy_eV": {"r²SCAN": 396.02, "RPBE": 396.0, "PBEsol": 396.22}, "shifts": [{"from": "the substrate's own line", "eV": {"r²SCAN": -1.2, "RPBE": -1.22, "PBEsol": -1.22}, "initial-state_part_in_r²SCAN_eV": -1.36, "final-state_part_in_r²SCAN_eV": 0.16}], "in_r²SCAN": {"bader_charge_without_and_with_the_hole_e": [-1.77, -1.49], "correction_for_the_hole's_images_already_included_eV": -0.01}}, {"line": "N 1s", "atom": "N4", "which_is": "surface N bonded to 2 H and 3 Ti", "atoms_like_it_with_itself": 1, "bond_lengths_ang": {"H": [1.02, 1.03], "Ti": [2.12, 2.19, 2.26]}, "hydrogen_bonds": ["donated to N, 2.28 Å from the H", "donated to Cl, 2.30 Å from the H"], "height_over_the_clean_face's_outermost_heavy_atom_ang": 0.2, "binding_energy_eV": {"r²SCAN": 398.02, "RPBE": 397.91, "PBEsol": 398.0}, "shifts": [{"from": "the substrate's own line", "eV": {"r²SCAN": 0.8, "RPBE": 0.69, "PBEsol": 0.56}, "initial-state_part_in_r²SCAN_eV": -0.36, "final-state_part_in_r²SCAN_eV": 1.16}], "in_r²SCAN": {"bader_charge_without_and_with_the_hole_e": [-1.51, -1.41], "correction_for_the_hole's_images_already_included_eV": -0.01}}], "agreement_of_the_functionals": {"shifts_whose_sign_they_agree_on": 4, "shifts_whose_sign_they_disagree_on": 0, "their_mean_span": "0.10 eV, or 3% of the shifts' mean size"}, "clean_face's_top_atoms'_binding_energies_in_r²SCAN_eV": ["N bonded to H and 3 Ti, 0.0 Å deep: 396.56", "N bonded to 6 Ti, 2.3 Å deep: 397.12"], "structure": {"about": "In Å, with z along the outward normal. The atoms with lines are numbered, and the rest of the species and the slab's nearest atoms follow.", "cell_ang": [[10.347, 0.0, 0.0], [-5.174, 8.961, 0.0], [0.0, 0.0, 23.0]], "atoms": ["Al1 0.00 0.00 0.00", "Cl2 1.99 -0.07 0.87", "N3 -0.03 0.00 -1.86", "N4 -2.64 1.42 -1.76", "Cl -1.07 -1.67 0.88", "Cl -0.89 1.78 0.90", "H -3.27 0.89 -1.15", "H -2.09 1.93 -1.06", "Ti 0.82 -1.47 -2.96", "Ti 0.81 1.49 -2.96", "Ti -1.71 -0.03 -3.00", "Ti -4.40 1.52 -3.06", "Ti -1.76 3.05 -3.07", "H 2.56 -1.41 -0.93", "H -2.54 -1.57 -0.94", "H -0.07 3.01 -0.94", "H 2.57 1.40 -0.94", "H -0.13 -2.97 -0.93", "N 1.67 0.00 -4.24", "N -0.91 1.49 -4.23", "N -2.64 -1.50 -1.95", "N -0.90 -1.49 -4.24", "N -5.22 0.02 -1.94", "N -3.48 0.01 -4.23", "N 2.56 -1.49 -1.95", "N 2.55 1.50 -1.95", "N -0.06 3.00 -1.96", "N -0.04 -2.99 -1.95", "N -5.22 3.00 -1.94", "N -3.50 2.99 -4.24"]}, "run_times": ["the ground state of a slab in VASP, in PBEsol and then RPBE and then r²SCAN (124 atoms): 2,677 s on 16 vCPUs (Intel Xeon).", "a core hole of a slab in VASP, in PBEsol and then RPBE and then r²SCAN, 4 runs (124 atoms): 2,788 to 2,962 s each on 16 vCPUs (AMD EPYC, Intel Xeon)."]}